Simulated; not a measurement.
{"material": "amorphous SiO₂/largely crystalline HfO₂ with an oxide layer of 75% Pm and 25% Sn", "family": "dipole layers between amorphous silica and largely crystalline hafnia", "design": {"dopant": "Sn", "codopant": "Pm", "share": 75}, "added_cations_1e14_per_cm2": {"Pm": 5.44, "Sn": 1.81}, "method": "Learned potentials made this structure. NEP89 quenched the two films, and PET-MAD relaxed them, and then, with every mass set to 25 u, melted the middle of the stack at 5000 K, held it at 3200 K for 4.5 ps, cooled it to 1400 K in 9 ps and then to 100 K, and relaxed it. r²SCAN in our DFT code at 500 eV (PAW, Γ point, dipole correction) then relaxed it for up to 12 steps, towards 0.12 eV/Å. Atoms tagged 0 stayed where the potentials put them, and those tagged 2 moved as one body. The undoped stacks' and crystalline oxides' values were calculated beforehand in our DFT code, with the same PAW files. A threshold shift is the vacuum step of a blank, which is the same stack with a layer of HfO₂, less this stack's. The learned potential is poor for open 4f shells, so it melted La in place of Pm, and only the DFT relaxation tells the two apart. There Pm is trivalent, with its 4f electrons held in the core, so their levels are left out of the gap.", "check_against_measurements": "This method missed its check: for six elements, differences between mean shifts were 0.32 V off, where 0.25 was allowed and predicting no change gives 0.44. That supports a large change's direction, and not its size. The other quantities are unchecked. No measured shift was compared for Pm. No measured shift was compared for Sn.", "limits": "There is no silicon channel, gate metal or fixed charge, and the layer was put at the interface by hand. The potentials have no explicit long-range electrostatics. PET-MAD's energies favour large dipoles more than r²SCAN's do, so it probably exaggerates differences between layers. The slab's free faces can set its gap. The melt's height is fixed by an assumed volume for each oxide, which the added thickness mostly repeats.", "note": "This is one small glass. Its step scatters from glass to glass by 0.6 to 1.2 V, depending on the layer, so only the mean of many is a prediction. A state's shares are as our DFT code divides it among the atoms, and another division would give other shares.", "caution": "Some of these results are doubtful; see the notes after them.", "zero_of_the_shifts": "The blank only adds HfO₂ to HfO₂, which should shift nothing, yet its vacuum step lies 0.26 ± 0.05 V from that of the stack with no layer, for an unknown cause. So the zero of these shifts is unsure by about that much, and those from the blank were mostly more negative than the measured ones.", "threshold_shift_of_all_cells_V": {"mean": -0.425, "standard_error": 0.08, "cells": 123, "mean_from_the_stack_with_no_layer": -0.168}, "r2SCAN": {"vacuum_step_hafnia_less_silica_eV": -2.164, "slab_gap_eV": 3.042, "highest_filled_state_shares": {"O": 0.95, "Si": 0.04, "Hf": 0.0, "Sn": 0.0, "Pm": 0.02}, "lowest_empty_state_shares": {"O": 0.58, "Si": 0.02, "Hf": 0.09, "Sn": 0.29, "Pm": 0.03}, "threshold_shift_V": 0.161, "largest_force_left_eV_per_angstrom": 0.065, "dopants": {"Pm": {"effective_coordination_number": 5.21, "oxygen_bond_angstrom": 2.355, "share_of_its_oxygens_on_Si": 0.58, "share_of_its_oxygens_on_Hf": 0.38}, "Sn": {"effective_coordination_number": 4.9, "oxygen_bond_angstrom": 2.028, "share_of_its_oxygens_on_Si": 0.5, "share_of_its_oxygens_on_Hf": 0.4}}, "Si_O_Si_bridges": 39, "oxygens_on_one_Si": 18, "O_O_bonds": 0}, "structure_from_the_learned_potentials": {"cell_angstrom": [10.5, 10.5, 30.0], "elements": "O O Si O Si Si Si O O O O Si O O O O O O O Si O Si O Si O Si Si O O Si O Si O O O O O Si O O Si O Si Si O O Si O O O O Si Si O O O Si O Si O O O O O O O O Si O Si Si O Hf O O Hf O Hf O O Hf O Hf O O O O O Hf Hf O O Hf O O O O Hf O O Hf O O O O O O O Hf Hf O O O O Hf O Hf O Hf Hf O O Hf Hf Hf O O Hf O O Hf O Hf O O O O Hf O Hf O O O O Sn O O O Sn O O Pm O Pm Pm Pm O Pm O Pm O O O O O", "tags": "011100011011011010010101011011011011110001000101111110110001100010011101221111111222212112211211212112111122122121222221122211212222211122112121111111111111111111111", "positions_angstrom": [[1.367, 3.552, 9.185], [1.351, 5.308, 10.838], [6.622, 5.222, 9.738], [7.352, 5.091, 13.787], [2.68, 0.043, 7.39], [1.785, 3.06, 7.689], [7.221, 2.867, 6.074], [5.017, 8.59, 16.352], [7.39, 8.219, 14.309], [1.906, 1.447, 7.622], [6.736, 9.311, 11.785], [5.477, 10.116, 16.403], [5.672, 4.278, 8.777], [9.682, 9.923, 16.186], [5.366, 0.458, 15.017], [3.459, 10.0, 8.736], [1.65, 0.999, 13.805], [0.466, 3.497, 6.764], [2.461, 7.602, 8.716], [1.754, 2.63, 13.633], [6.526, 1.433, 5.672], [2.287, 10.263, 12.926], [8.234, 2.994, 7.426], [7.62, 10.194, 10.703], [9.153, 5.465, 6.696], [6.96, 8.049, 12.794], [8.387, 0.364, 16.179], [6.089, 9.77, 6.907], [9.134, 9.819, 11.128], [6.334, 1.722, 14.677], [8.081, 5.749, 9.014], [0.024, 9.031, 11.003], [1.394, 3.023, 12.072], [5.876, 3.805, 6.287], [2.783, 9.015, 13.872], [10.409, 7.428, 11.207], [5.494, 6.25, 10.37], [1.986, 3.809, 10.722], [10.291, 7.312, 8.009], [7.688, 7.738, 7.484], [4.943, 3.433, 7.597], [8.643, 1.462, 17.391], [8.811, 6.591, 7.817], [9.366, 3.856, 6.544], [3.839, 0.305, 6.242], [5.471, 7.335, 12.8], [5.399, 0.698, 6.639], [3.573, 3.554, 10.776], [9.474, 4.977, 11.995], [7.849, 6.948, 11.974], [3.874, 8.301, 10.849], [0.246, 5.958, 11.784], [7.936, 5.349, 12.31], [5.242, 8.067, 8.696], [7.062, 4.51, 11.153], [1.714, 1.256, 17.43], [3.756, 8.474, 9.268], [8.5, 3.417, 5.154], [6.584, 8.789, 8.074], [7.141, 1.19, 10.826], [0.786, 6.104, 13.305], [1.533, 9.385, 7.093], [3.312, 3.668, 7.387], [7.314, 9.8, 9.123], [7.896, 1.197, 14.877], [0.505, 9.265, 9.486], [5.182, 1.82, 7.829], [10.046, 8.699, 17.236], [3.27, 3.077, 14.106], [4.586, 6.996, 11.486], [1.046, 8.33, 8.272], [1.072, 9.622, 12.047], [8.414, 9.682, 23.311], [4.916, 0.618, 24.839], [10.208, 6.53, 19.137], [1.494, 0.007, 18.877], [1.326, 9.344, 20.96], [4.956, 5.49, 19.232], [3.298, 9.209, 19.1], [9.528, 9.172, 18.791], [10.042, 2.759, 20.748], [10.162, 5.55, 23.03], [1.41, 4.431, 23.315], [3.164, 0.294, 23.027], [3.162, 5.541, 23.021], [10.401, 1.064, 19.726], [10.164, 0.299, 23.019], [1.503, 4.934, 17.387], [1.315, 5.263, 19.371], [6.664, 7.017, 24.412], [1.412, 0.616, 24.84], [5.007, 5.818, 17.317], [4.804, 0.142, 19.552], [1.409, 3.058, 24.79], [8.306, 1.656, 20.995], [8.281, 4.758, 17.222], [4.909, 3.06, 24.794], [8.462, 5.481, 19.404], [3.162, 3.016, 22.833], [6.732, 1.645, 19.006], [6.646, 2.853, 20.756], [8.411, 5.87, 24.846], [4.834, 9.38, 21.214], [1.456, 3.812, 21.012], [4.951, 6.923, 20.738], [10.049, 3.999, 19.23], [10.162, 8.273, 22.833], [6.663, 8.271, 22.829], [6.683, 8.03, 20.687], [10.164, 7.02, 24.418], [4.913, 5.868, 24.835], [6.646, 4.14, 19.131], [10.164, 3.023, 22.832], [3.804, 6.112, 14.938], [3.164, 7.015, 24.408], [3.163, 8.267, 22.825], [10.165, 1.766, 24.413], [6.665, 0.298, 23.022], [6.664, 1.764, 24.417], [3.367, 2.859, 20.738], [8.502, 9.458, 21.151], [8.414, 0.616, 24.839], [1.413, 9.681, 23.311], [3.164, 1.764, 24.418], [10.186, 7.995, 20.682], [4.974, 4.196, 21.168], [8.413, 8.312, 24.785], [3.094, 7.955, 20.709], [4.912, 8.309, 24.783], [8.415, 3.058, 24.787], [4.913, 4.426, 23.314], [6.664, 5.546, 23.023], [8.414, 4.433, 23.317], [6.084, 2.848, 15.911], [9.251, 7.396, 16.741], [8.435, 6.897, 20.946], [1.415, 8.31, 24.784], [4.914, 9.68, 23.311], [5.047, 1.635, 20.955], [8.335, 0.255, 19.514], [1.415, 5.869, 24.841], [8.377, 4.198, 21.134], [6.658, 3.019, 22.836], [1.357, 6.763, 20.981], [7.304, 3.025, 17.48], [1.128, 8.828, 17.619], [5.954, 2.395, 13.3], [3.468, 0.354, 12.027], [2.447, 7.073, 13.833], [3.042, 6.462, 19.192], [1.342, 7.095, 15.54], [10.397, 5.37, 15.643], [7.122, 9.951, 16.691], [4.937, 4.615, 13.604], [6.88, 7.07, 16.249], [2.742, 2.974, 16.631], [6.614, 9.579, 19.382], [4.987, 1.69, 11.181], [3.473, 3.884, 19.033], [3.092, 7.369, 16.965], [0.895, 3.345, 14.839], [4.735, 0.48, 17.542], [3.435, 6.128, 12.219], [6.847, 6.733, 19.007], [2.884, 1.14, 19.876]]}, "structure_after_r2SCAN": {"cell_angstrom": [10.5, 10.5, 30.0], "elements": "O O Si O Si Si Si O O O O Si O O O O O O O Si O Si O Si O Si Si O O Si O Si O O O O O Si O O Si O Si Si O O Si O O O O Si Si O O O Si O Si O O O O O O O O Si O Si Si O Hf O O Hf O Hf O O Hf O Hf O O O O O Hf Hf O O Hf O O O O Hf O O Hf O O O O O O O Hf Hf O O O O Hf O Hf O Hf Hf O O Hf Hf Hf O O Hf O O Hf O Hf O O O O Hf O Hf O O O O Sn O O O Sn O O Pm O Pm Pm Pm O Pm O Pm O O O O O", "tags": "011100011011011010010101011011011011110001000101111110110001100010011101221111111222212112211211212112111122122121222221122211212222211122112121111111111111111111111", "positions_angstrom": [[1.367, 3.552, 9.185], [1.358, 5.391, 10.772], [6.638, 5.219, 9.719], [7.339, 5.179, 13.74], [2.68, 0.043, 7.39], [1.785, 3.06, 7.689], [7.221, 2.867, 6.074], [5.247, 8.673, 16.182], [7.504, 8.264, 14.195], [1.906, 1.447, 7.622], [6.727, 9.329, 11.733], [5.723, 10.202, 16.157], [5.672, 4.278, 8.777], [9.907, 10.005, 15.858], [5.585, 0.522, 14.762], [3.459, 10.0, 8.736], [1.789, 1.095, 13.728], [0.466, 3.497, 6.764], [2.461, 7.602, 8.716], [1.862, 2.724, 13.573], [6.526, 1.433, 5.672], [2.376, 10.37, 12.79], [8.234, 2.994, 7.426], [7.602, 10.243, 10.678], [9.153, 5.465, 6.696], [6.998, 8.069, 12.712], [8.624, 0.473, 15.864], [6.089, 9.77, 6.907], [9.126, 9.892, 11.117], [6.496, 1.837, 14.448], [8.081, 5.749, 9.014], [0.021, 9.112, 11.007], [1.458, 3.139, 12.044], [5.876, 3.805, 6.287], [2.939, 9.095, 13.67], [10.424, 7.512, 11.281], [5.523, 6.257, 10.341], [2.025, 3.895, 10.675], [10.291, 7.312, 8.009], [7.688, 7.738, 7.484], [4.943, 3.433, 7.597], [8.928, 1.589, 17.049], [8.811, 6.591, 7.817], [9.366, 3.856, 6.544], [3.839, 0.305, 6.242], [5.514, 7.33, 12.768], [5.399, 0.698, 6.639], [3.615, 3.648, 10.706], [9.503, 5.029, 11.996], [7.856, 6.966, 11.865], [3.877, 8.299, 10.85], [0.272, 6.014, 11.762], [7.952, 5.385, 12.263], [5.242, 8.067, 8.696], [7.079, 4.512, 11.136], [1.947, 1.423, 17.2], [3.756, 8.474, 9.268], [8.5, 3.417, 5.154], [6.584, 8.789, 8.074], [7.103, 1.232, 10.776], [0.871, 6.116, 13.269], [1.533, 9.385, 7.093], [3.312, 3.668, 7.387], [7.314, 9.8, 9.123], [8.071, 1.314, 14.581], [0.505, 9.265, 9.486], [5.182, 1.82, 7.829], [10.29, 8.798, 16.926], [3.383, 3.182, 14.051], [4.626, 7.003, 11.448], [1.046, 8.33, 8.272], [1.087, 9.748, 12.007], [8.651, 9.766, 23.016], [5.153, 0.701, 24.543], [10.453, 6.656, 18.874], [1.708, 0.146, 18.573], [1.565, 9.443, 20.699], [5.175, 5.601, 18.932], [3.521, 9.314, 18.803], [9.755, 9.3, 18.481], [10.265, 2.865, 20.46], [10.398, 5.633, 22.734], [1.646, 4.514, 23.02], [3.401, 0.378, 22.731], [3.399, 5.625, 22.725], [10.624, 1.18, 19.45], [10.401, 0.383, 22.723], [1.685, 5.112, 17.138], [1.553, 5.39, 19.13], [6.9, 7.101, 24.116], [1.648, 0.7, 24.544], [5.248, 5.952, 17.04], [4.998, 0.232, 19.269], [1.646, 3.142, 24.494], [8.537, 1.758, 20.726], [8.542, 4.907, 16.921], [5.145, 3.143, 24.498], [8.706, 5.612, 19.123], [3.398, 3.099, 22.538], [7.064, 1.812, 18.691], [6.893, 2.974, 20.445], [8.647, 5.953, 24.55], [5.054, 9.471, 20.93], [1.687, 3.922, 20.746], [5.192, 7.031, 20.428], [10.278, 4.114, 18.952], [10.399, 8.356, 22.537], [6.899, 8.354, 22.533], [6.927, 8.149, 20.384], [10.4, 7.103, 24.122], [5.15, 5.952, 24.539], [6.883, 4.28, 18.82], [10.401, 3.107, 22.536], [3.796, 6.146, 14.855], [3.4, 7.098, 24.113], [3.4, 8.351, 22.529], [10.401, 1.85, 24.118], [6.901, 0.382, 22.726], [6.9, 1.848, 24.121], [3.598, 2.957, 20.441], [8.749, 9.558, 20.856], [8.651, 0.7, 24.544], [1.65, 9.765, 23.015], [3.4, 1.848, 24.122], [10.418, 8.123, 20.386], [5.202, 4.299, 20.867], [8.649, 8.395, 24.489], [3.329, 8.07, 20.412], [5.149, 8.393, 24.487], [8.652, 3.142, 24.491], [5.149, 4.51, 23.019], [6.9, 5.629, 22.728], [8.65, 4.517, 23.021], [6.287, 2.942, 15.7], [9.439, 7.491, 16.519], [8.672, 7.004, 20.665], [1.652, 8.393, 24.488], [5.151, 9.764, 23.015], [5.297, 1.755, 20.614], [8.577, 0.38, 19.21], [1.652, 5.952, 24.545], [8.606, 4.31, 20.843], [6.895, 3.103, 22.54], [1.6, 6.866, 20.712], [7.594, 3.157, 17.173], [1.364, 8.942, 17.371], [5.991, 2.563, 13.134], [3.499, 0.478, 11.835], [2.516, 7.172, 13.707], [3.264, 6.599, 18.887], [1.459, 7.332, 15.406], [10.596, 5.531, 15.519], [7.37, 10.074, 16.445], [5.005, 4.736, 13.536], [7.101, 7.182, 16.121], [2.823, 3.237, 16.392], [6.842, 9.725, 19.126], [5.014, 1.855, 11.144], [3.655, 4.008, 18.739], [3.305, 7.51, 16.732], [1.017, 3.456, 14.787], [5.005, 0.589, 17.296], [3.498, 6.104, 12.178], [7.104, 6.884, 18.704], [3.096, 1.227, 19.647]]}, "notes_on_the_results": {"known_limit": "Where our DFT code holds a lanthanide's 4f shell in the core, it uses pslibrary's PAW files with an added f projector. That projector was set by agreement with VASP, so a repeat in VASP isn't wholly independent. "}, "run_times": ["melt and quench of 2 cells with the learned potential PET-MAD, 64 runs (165 atoms): 2,199 to 6,314 s each on 4 vCPUs (AMD EPYC, Intel Xeon).", "r²SCAN relaxation in our DFT code, 126 runs (165 atoms): 157 to 1,215 s each on 16 vCPUs (AMD EPYC, Intel Xeon).", "HSE06 single point in our DFT code, 4 runs (165 atoms): 413 to 1,012 s each on 16 vCPUs (AMD EPYC, Intel Xeon)."]}